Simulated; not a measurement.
{"formula": "ZnBeSe2", "space_group": "Pmn2_1", "property": "elastic stiffness", "method": {"name": "r²SCAN, from the stresses under strains of about 1% with the atoms relaxed, at 0 K", "program": "dft", "known_error": "In our tests of r²SCAN on semiconductors and insulators without moments, the bulk modulus was typically 6% from the measured one (167 crystals), and the shear modulus 4%, mostly too high (57)."}, "notes": ["The constants are the independent ones, in Voigt's notation, with x along a and y in the plane of a and b.", "The first three moduli are a polycrystal's, as Hill's means of Reuss's and Voigt's bounds, and they give the sound speeds and the Debye temperature. The hydrostatic bulk modulus is a single crystal's, in the limit of zero pressure. The minimum conductivity is Cahill's estimate of what vibrations alone would carry in the same solid fully disordered, at high temperature, and isn't the crystal's.", "An elastically stable crystal can still have unstable vibrations.", "The remaining notes are on the crystal's structure and ground state.", "The gap in r²SCAN is typically 20 to 30% too narrow, by our tests."], "structure": {"cell": {"a": 3.816, "b": 7.675, "c": 5.412}, "sites": [["Zn", "2a", 0, 0.1361, 0], ["Be", "2a", 0, 0.6157, 0.0029], ["Se", "2a", 0, 0.3917, 0.2704], ["Se", "2a", 0, 0.8602, 0.2243]], "relaxed_in": "r²SCAN", "starting_structure": "a calculated one from the Alexandria database"}, "values": {"bulk_modulus_GPa": 71.4, "shear_modulus_GPa": 40.7, "young_modulus_GPa": 103, "poisson_ratio": 0.26, "elastically_stable": true, "elastic_constants_GPa": {"C11": 128, "C12": 27.1, "C13": 51.5, "C22": 140, "C23": 54.7, "C33": 109, "C44": 53.8, "C55": 52.1, "C66": 27.2}, "density_g_per_cm3": 4.87, "hydrostatic_bulk_modulus_GPa": 71.3, "bulk_modulus_bounds_GPa": [71.3, 71.5], "shear_modulus_bounds_GPa": [38.6, 42.8], "universal_anisotropy_index": 0.55, "bulk_over_shear_modulus": 1.75, "young_moduli_along_x_y_z_GPa": [104, 112, 73.8], "linear_compressibilities_along_x_y_z_per_TPa": [5.04, 4.38, 4.6], "longitudinal_sound_speed_km_per_s": 5.08, "transverse_sound_speed_km_per_s": 2.89, "mean_sound_speed_km_per_s": 3.22, "debye_temperature_K": 354, "minimum_lattice_thermal_conductivity_W_per_m_K": 0.83}, "ground_state": {"method": "r²SCAN", "program": "dft", "energy_above_hull_meV_per_atom": 20, "magnetic_order": "none"}, "run_times": {"this_property": ["r²SCAN relaxation in a fixed cell for the elastic constants, 6 runs (8 atoms, 108 k-points): from 39 s (3 steps) to 51 s (4 steps) on 4 vCPUs (AMD EPYC), summing to 4.5 min."]}}